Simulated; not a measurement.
{"material": "amorphous Hf₆₆Sr₃₄ oxynitride with 14% N", "family": "amorphous high-κ oxides", "design": {"base": "Hf", "second": "Sr", "second_percent": 34, "third": null, "third_percent": 0, "fourth": null, "fourth_percent": 0, "nitrogen": 14}, "nominal_atomic_percent": {"Hf": 25.87, "N": 8.51, "O": 52.29, "Sr": 13.33}, "method": "One cell of this glass, which learned potentials quenched from the melt and DFT then relaxed. One cell's values scatter about the glass's. Springs kept the hot anions from pairing. So fast a quench leaves more disorder than a real glass has, and the composition may really crystallise or unmix. VASP then calculated the cells in r²SCAN+rVV10 at one k-point, without spin. A cell counts as relaxed if no force is over 0.15 eV/Å. A learned potential proposes how the ions follow a strain or a field, and directions in which it slides are pinned. That can leave one cell's modulus a fifth too high. The moduli are Voigt's averages, an upper bound. Neighbours are counted within 1.32 times the cation's usual distance to its three nearest anions, and their means are over the cations. The mean bond length averages each kind of bond's median. The formation energy is from the elements' crystals and molecules, whose runs had their own cutoff and k-meshes, with no correction. The electrons' responses are plain r²SCAN's. The spectrum is of independent electrons on a finer mesh, with the empty bands raised by HSE06's shift. Tauc's line is fitted where α is 30,000 to 200,000 per cm, and no gap is given where it ends well below the cells' lowest transitions. The index is at 633 nm, from ε∞ in a finite field, with that spectrum's dispersion.", "check_against_measurements": {"summary": "Against measurements on dense films and bulk glasses of oxides and oxynitrides, this method's mean error, and its root-mean-square error in a change, were: density 1% low and 5% (45 cases); Young's modulus 18% low and 21% (29 cases); index 1% high and 3% (34 cases); dielectric constant κ 3% low and 37% (76 cases); Tauc gap 13% low and 23% (31 cases, and 1 with no value). Over amorphous materials of all sorts, they were 1% high and 2% for 50 bond lengths, and 1% high and 13% for 53 coordination numbers. No formation energy or thermal conductivity was compared.", "properties": {"density": {"bar": "met", "least_change_taken_as_resolved": "12%"}, "Young's modulus": {"bar": "missed, with an error in a change of 21% (23% among films), against a bar of 11% and 64% for predicting no change", "least_change_taken_as_resolved": "26%"}, "refractive index": {"bar": "missed, with an error in a change of 4.1% among films, against a bar of 3.5% and 19% for predicting no change", "least_change_taken_as_resolved": "7%"}, "dielectric constant κ": {"bar": "missed, with an error in a change of 37% (45% among films), against a bar of 15% and 90% for predicting no change", "least_change_taken_as_resolved": "57%"}, "Tauc gap": {"bar": "missed, with an error in a change of 23%, against a bar of 9% and 39% for predicting no change", "least_change_taken_as_resolved": "26%"}, "mean bond length": {"bar": "missed, with an error in a change of 2.7% among films, against a bar of 2% and 22% for predicting no change", "least_change_taken_as_resolved": "4%"}, "mean coordination number": {"bar": "missed, with an error in a change of 13% (15% among films), against a bar of 10% and 69% for predicting no change", "least_change_taken_as_resolved": "17%"}}}, "atoms_in_the_cell": {"Hf": 26, "N": 8, "O": 53, "Sr": 13}, "density_g_per_cm3": 7.789, "youngs_modulus_gpa": 97.076, "mean_coordination": 6.051, "mean_bond_length_angstrom": 2.267, "formation_energy_ev_per_atom": -3.292, "bulk_modulus_gpa": 79.867, "shear_modulus_gpa": 37.411, "failures": [], "structure_from_the_learned_potential": {"cubic_cell_side_angstrom": 11.308, "positions_angstrom": {"Hf": [[4.274, 9.73, 9.859], [11.03, 0.156, 2.785], [10.274, 1.376, 5.579], [5.975, 4.063, 6.658], [4.994, 7.593, 1.319], [3.533, 3.86, 4.435], [2.67, 4.425, 8.038], [4.969, 6.741, 4.877], [3.054, 4.642, 0.67], [11.099, 5.721, 0.145], [9.305, 0.162, 8.124], [2.359, 1.952, 2.242], [10.347, 7.866, 9.005], [10.243, 9.673, 0.233], [2.791, 8.608, 6.622], [9.335, 5.168, 5.242], [2.137, 7.094, 9.72], [6.982, 2.146, 9.365], [0.705, 6.378, 6.564], [6.745, 5.113, 2.755], [8.136, 6.972, 11.191], [7.433, 1.481, 4.439], [0.436, 3.917, 3.504], [3.5, 1.766, 10.324], [7.221, 10.124, 10.626], [6.051, 4.745, 10.917]], "N": [[2.361, 4.237, 2.607], [3.857, 3.738, 6.562], [10.045, 7.426, 0.466], [7.618, 5.214, 0.888], [11.055, 1.032, 7.394], [0.349, 6.24, 9.34], [4.869, 5.54, 1.278], [8.501, 0.556, 6.08]], "O": [[6.246, 2.162, 5.968], [10.073, 3.318, 4.755], [7.417, 0.117, 9.102], [0.192, 2.19, 2.384], [9.961, 6.558, 6.669], [2.289, 2.585, 8.92], [3.211, 5.951, 4.634], [9.189, 0.973, 3.368], [6.257, 6.55, 10.172], [0.554, 8.315, 7.536], [1.863, 0.082, 2.923], [0.884, 4.438, 7.155], [1.775, 6.286, 0.479], [9.416, 9.379, 7.696], [5.875, 9.394, 8.809], [5.5, 4.659, 4.425], [8.047, 4.401, 6.491], [2.955, 8.751, 8.651], [8.274, 5.87, 3.807], [8.887, 2.171, 8.833], [0.122, 5.632, 4.699], [8.416, 10.77, 0.734], [4.559, 3.301, 11.194], [6.283, 3.957, 8.74], [10.898, 4.963, 2.036], [6.853, 8.386, 0.816], [10.282, 9.593, 2.464], [3.217, 5.325, 9.85], [8.664, 8.84, 10.124], [4.541, 8.574, 5.629], [5.405, 10.545, 0.046], [0.014, 11.218, 4.773], [3.73, 8.201, 11.044], [1.446, 7.988, 5.259], [8.857, 6.45, 9.306], [10.253, 10.977, 9.851], [6.014, 7.159, 3.19], [5.062, 1.304, 9.072], [6.324, 0.019, 3.728], [2.037, 2.845, 0.288], [3.523, 0.92, 0.959], [0.187, 11.209, 0.778], [10.362, 3.987, 10.789], [1.727, 2.769, 4.664], [2.92, 10.581, 6.468], [7.195, 3.07, 3.041], [0.535, 8.83, 10.334], [2.829, 11.156, 9.971], [2.588, 6.516, 7.521], [4.056, 2.136, 3.399], [5.798, 6.138, 6.56], [7.121, 2.682, 11.197], [3.663, 8.53, 2.488]], "Sr": [[3.897, 10.548, 4.013], [1.653, 6.942, 3.051], [5.891, 11.234, 7.092], [1.039, 10.463, 8.607], [9.838, 4.393, 8.46], [7.856, 9.568, 2.758], [2.31, 10.063, 0.93], [9.126, 3.123, 1.424], [0.052, 1.868, 10.339], [5.746, 1.474, 1.586], [2.155, 1.568, 6.629], [10.515, 9.142, 5.596], [7.07, 7.435, 8.04]]}}, "structure_relaxed_by_dft": {"cubic_cell_side_angstrom": 11.284, "positions_angstrom": {"Hf": [[4.265, 9.743, 9.837], [11.004, 0.15, 2.779], [10.278, 1.391, 5.574], [5.953, 4.068, 6.647], [4.989, 7.584, 1.308], [3.512, 3.863, 4.418], [2.658, 4.443, 8.039], [4.953, 6.731, 4.849], [3.036, 4.635, 0.653], [11.074, 5.702, 0.136], [9.284, 0.16, 8.108], [2.339, 1.952, 2.248], [10.326, 7.837, 8.948], [10.224, 9.624, 0.236], [2.797, 8.591, 6.608], [9.317, 5.183, 5.242], [2.128, 7.12, 9.707], [6.959, 2.132, 9.333], [0.725, 6.378, 6.533], [6.73, 5.1, 2.75], [8.126, 6.938, 11.167], [7.428, 1.487, 4.438], [0.416, 3.914, 3.5], [3.48, 1.759, 10.313], [7.205, 10.07, 10.599], [6.028, 4.721, 10.887]], "N": [[2.336, 4.234, 2.604], [3.841, 3.735, 6.56], [10.032, 7.411, 0.494], [7.609, 5.186, 0.885], [11.042, 1.065, 7.396], [0.363, 6.215, 9.291], [4.854, 5.523, 1.288], [8.504, 0.552, 6.076]], "O": [[6.253, 2.16, 5.984], [10.026, 3.324, 4.753], [7.409, 0.109, 9.078], [0.172, 2.183, 2.383], [9.955, 6.562, 6.678], [2.28, 2.598, 8.912], [3.184, 5.951, 4.627], [9.165, 0.967, 3.373], [6.263, 6.539, 10.156], [0.579, 8.316, 7.502], [1.844, 0.076, 2.921], [0.892, 4.432, 7.11], [1.757, 6.287, 0.469], [9.378, 9.339, 7.658], [5.891, 9.358, 8.828], [5.479, 4.654, 4.423], [8.029, 4.42, 6.495], [2.963, 8.757, 8.63], [8.243, 5.881, 3.815], [8.865, 2.162, 8.827], [0.105, 5.637, 4.682], [8.415, 10.736, 0.727], [4.54, 3.282, 11.182], [6.245, 3.944, 8.725], [10.865, 4.952, 2.025], [6.846, 8.377, 0.795], [10.267, 9.556, 2.469], [3.236, 5.335, 9.843], [8.672, 8.799, 10.101], [4.554, 8.564, 5.614], [5.393, 10.525, 0.066], [0.02, 11.188, 4.77], [3.728, 8.204, 11.017], [1.458, 7.988, 5.228], [8.857, 6.406, 9.293], [10.25, 10.921, 9.818], [6.012, 7.163, 3.167], [5.035, 1.253, 9.065], [6.31, 0.02, 3.739], [2.021, 2.841, 0.286], [3.506, 0.912, 0.97], [0.184, 11.176, 0.776], [10.33, 3.966, 10.761], [1.709, 2.752, 4.645], [2.95, 10.573, 6.467], [7.176, 3.067, 3.044], [0.56, 8.784, 10.298], [2.786, 11.136, 9.978], [2.593, 6.527, 7.504], [4.045, 2.135, 3.39], [5.775, 6.138, 6.539], [7.088, 2.67, 11.168], [3.651, 8.512, 2.478]], "Sr": [[3.873, 10.532, 4.009], [1.623, 6.935, 3.023], [5.879, 11.178, 7.053], [1.04, 10.446, 8.573], [9.84, 4.355, 8.422], [7.826, 9.54, 2.767], [2.296, 10.033, 0.936], [9.102, 3.09, 1.409], [0.057, 1.858, 10.294], [5.733, 1.447, 1.584], [2.177, 1.587, 6.631], [10.482, 9.118, 5.552], [7.068, 7.397, 8.014]]}}, "run_times": ["melt and quench on the learned potential PET-MAD-S 1.6 (with VASP's single points, to correct its pressure), 6 runs (97 to 104 atoms): 5,399 to 8,267 s each on 4 vCPUs (AMD EPYC, Intel Xeon).", "r²SCAN+rVV10 relaxation in VASP, 6 runs (97 to 104 atoms): 332 to 894 s each on 16 vCPUs (AMD EPYC, Intel Xeon).", "r²SCAN response to a field in VASP, 4 runs (97 to 104 atoms): 1,707 to 2,622 s each on 16 vCPUs (AMD EPYC).", "r²SCAN+rVV10 force constants in VASP, 4 runs (97 to 104 atoms): 696 to 1,270 s each on 16 vCPUs (AMD EPYC, Intel Xeon).", "r²SCAN+rVV10 elastic constants in VASP, 6 runs (97 to 104 atoms): 1,125 to 2,381 s each on 16 vCPUs (AMD EPYC, Intel Xeon).", "HSE06 levels in VASP, 4 runs (97 to 104 atoms): 284 to 403 s each on 16 vCPUs (AMD EPYC, Intel Xeon).", "r²SCAN optical spectrum in VASP, 4 runs (97 to 104 atoms): 907 to 1,575 s each on 16 vCPUs (AMD EPYC)."]}